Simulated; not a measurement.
{"formula": "Ti3TaMn2", "space_group": "P4/mmm", "property": "relaxed structure and formation energy", "method": {"name": "r²SCAN", "program": "dft", "known_error": "On magnetic metals in our tests, it missed measured formation enthalpies by 0.08 eV per atom and volumes by 2% on average. Its competing phases and elements may have used any of our builds. Put on one zero, their energies agreed within 0.13 meV per atom in nine of ten, but about one magnetic run in fifty ended in another state."}, "notes": ["A learned potential took the relaxation's first steps, and DFT finished it. No distortion of lower symmetry was looked for, except any that an order of spins or orbitals brings, so the crystal may be unstable against one.", "The values with spin–orbit coupling rest on a further run, with no atom moved and the spins started along c. All the others leave it out.", "The hull is built from a list of measured and predicted phases of these elements, in the same method. Most of those were relaxed by a learned potential and then loosely by DFT, which in a few left the potential's cell as it was.", "In our tests the cohesive energies of 22 transition metals missed by 0.4 eV per atom on average, and a compound carries its elements' errors in proportion.", "The states at the Fermi level are averaged over about 0.1 eV.", "A label such as Ti1 counts that element's sites, in the structure's order.", "The formation energy is relative to ω-Ti (lower in r²SCAN than its usual form), bcc Ta and antiferromagnetic δ-Mn (lower in r²SCAN than its usual form).", "Our list of phases has no other structure of this formula, so none was compared.", "r²SCAN can give a metal moments that are too large, or that the real one lacks, and can choose the wrong order."], "caution": "Some of these results are doubtful; see the notes after them.", "structure": {"cell": {"a": 2.999, "c": 9.843}, "sites": [["Ti", "1a", 0, 0, 0], ["Ti", "2g", 0, 0, 0.2982], ["Ta", "1d", 0.5, 0.5, 0.5], ["Mn", "2h", 0.5, 0.5, 0.154]], "relaxed_in": "r²SCAN", "before_relaxation": {"source": "a calculated one from the Alexandria database", "space_group": "P4/mmm", "cell": {"a": 2.999, "c": 9.799}, "sites": [["Ti", "1a", 0, 0, 0], ["Ti", "2g", 0, 0, 0.2967], ["Ta", "1d", 0.5, 0.5, 0.5], ["Mn", "2h", 0.5, 0.5, 0.1549]]}}, "values": {"formation_energy_eV_per_atom": -0.037, "energy_above_hull_meV_per_atom": 50, "cohesive_energy_eV_per_atom": 4.78, "band_gap_eV": 0.0, "states_at_fermi_level_per_eV_per_atom": 0.9, "unenhanced_sommerfeld_coefficient_mJ_per_K2_per_mol_of_atoms": 2.13, "density_g_per_cm3": 8.15, "volume_Å3_per_atom": 14.76, "magnetic_order": "ferrimagnetic", "kind_of_order_is_decided_in_this_method": false, "net_moment_μB_per_formula_unit": 0.85, "formation_energy_with_spin_orbit_eV_per_atom": -0.041, "band_gap_with_spin_orbit_eV": 0.0, "states_at_fermi_level_with_spin_orbit_per_eV_per_atom": 0.91, "dimensions_of_bonding": 3, "is_polar": false, "nearest_neighbours_Å": {"Ti–Mn": 2.55, "Ti–Ta": 2.91}, "neighbours": {"Ti1": "8 Mn at 2.61 Å and 6 Ti (2 at 2.94 and 4 at 3.00 Å)", "Ti2": "4 Mn at 2.55 Å, 4 Ta at 2.91 Å and 5 Ti (1 at 2.94 and 4 at 3.00 Å)", "Ta": "8 Ti at 2.91 Å and 4 Ta at 3.00 Å", "Mn": "8 Ti (4 at 2.55 and 4 at 2.61 Å) and 5 Mn (4 at 3.00 and 1 at 3.03 Å)"}, "shortest_distances_of_other_pairs_Å": {"Ta–Mn": 3.41}, "lowest_mixture_of_other_formulas": [{"formula": "TiTa5Mn6", "space_group": "Cmmm", "share_of_atoms": 0.4, "formation_energy_eV_per_atom": -0.135, "structure_is_from": "Alexandria"}, {"formula": "Ti", "share_of_atoms": 0.333}, {"formula": "TiMn", "space_group": "Pm-3m", "share_of_atoms": 0.267, "formation_energy_eV_per_atom": -0.124, "structure_is_by_analogy": true}], "energy_above_that_mixture_meV_per_atom": 50}, "notes_on_the_results": {"notes": ["The magnetic order is undecided, since the lowest states are too close to rank with confidence."]}, "run_times": {"relaxation_and_ground_state": ["The learned potential PET-OMat, first guess at the structure, which DFT may not use (6 atoms): 10 s on 4 vCPUs (AMD EPYC).", "r²SCAN single point, 6 runs (spin-polarised): from 18 s (6 atoms, 128 k-points) to 7.6 min (12 atoms, 243 k-points, light settings) on 4 vCPUs (AMD EPYC), summing to 15 min.", "r²SCAN single point, 7 runs (12 atoms, spin-polarised, light settings): from 49 s (243 k-points) to 2.7 min (256 k-points) on 16 vCPUs (AMD EPYC), summing to 9.9 min.", "r²SCAN relaxation, 2 runs (6 atoms, spin-polarised): 12 s (486 k-points, 6 steps) and 27 s (392 k-points, 15 steps) on 16 vCPUs (AMD EPYC).", "r²SCAN relaxation (6 atoms, 486 k-points, 6 steps): 15 s on 4 vCPUs (AMD EPYC).", "r²SCAN single point, 15 runs: from 7 s (6 atoms, 486 k-points, light settings) to 39 s (12 atoms, 242 k-points, spin-polarised, light settings) on 4 vCPUs (AMD EPYC), summing to 4.2 min.", "r²SCAN single point (12 atoms, 576 k-points, spin-polarised): 21 s on 16 vCPUs (AMD EPYC).", "r²SCAN single point with band energies (6 atoms, 1,152 k-points, bands at 241 k-points, spin-polarised): 17 s on 16 vCPUs (AMD EPYC).", "r²SCAN single point with density of states (6 atoms, 200 k-points, 1,600-point k-mesh for the density of states, spin-polarised): 22 s on 4 vCPUs (AMD EPYC).", "r²SCAN+SOC single point with density of states (6 atoms, 200 k-points, 1,600-point k-mesh for the density of states): 20 s on 16 vCPUs (AMD EPYC).", "Together these used 4.4 vCPU-hours."]}}